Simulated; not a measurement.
{"formula": "La6Bi3Sb2Se", "space_group": "C2/m", "property": "relaxed structure and formation energy", "method": {"name": "r²SCAN+rVV10", "program": "dft"}, "notes": ["A learned potential took the relaxation's first steps, and DFT finished it. No distortion of lower symmetry was looked for, except any that an order of spins or orbitals brings, so the crystal may be unstable against one.", "The values with spin–orbit coupling rest on a further run, with no atom moved. All the others leave it out.", "The hull is built from a list of measured and predicted phases of these elements, in the same method. Most of those were relaxed by a learned potential and then loosely by DFT, which in a few left the potential's cell as it was.", "Without spin–orbit coupling, which lowers free atoms of Tl, Pb, Bi and Po, the cohesive energy is too high.", "The states at the Fermi level are averaged over about 0.1 eV.", "A label such as La1 counts that element's sites, in the structure's order.", "Our list of phases has no other structure of this formula, so none was compared."], "values": {"formation_energy_eV_per_atom": -1.537, "energy_above_hull_meV_per_atom": 7, "cohesive_energy_eV_per_atom": 4.98, "band_gap_eV": 0.0, "states_at_fermi_level_per_eV_per_atom": 0.23, "unenhanced_sommerfeld_coefficient_mJ_per_K2_per_mol_of_atoms": 0.55, "density_g_per_cm3": 7.16, "volume_Å3_per_atom": 34.46, "magnetic_order": "none", "formation_energy_with_spin_orbit_eV_per_atom": -1.532, "band_gap_with_spin_orbit_eV": 0.0, "states_at_fermi_level_with_spin_orbit_per_eV_per_atom": 0.25, "dimensions_of_bonding": 3, "is_polar": false, "nearest_neighbours_Å": {"La–Se": 3.19, "La–Sb": 3.22, "La–Bi": 3.26}, "neighbours": {"La1": "1 Se at 3.19 Å, 2 Sb at 3.23 Å and 3 Bi (2 at 3.27 and 1 at 3.31 Å)", "La2": "3 Sb (2 at 3.25 and 1 at 3.26 Å) and 3 Bi (1 at 3.27 and 2 at 3.28 Å)", "La3": "2 Se at 3.21 Å, 1 Sb at 3.22 Å and 3 Bi (1 at 3.26 and 2 at 3.30 Å)", "Bi1 and Bi2": "6 La at 3.26 to 3.31 Å [octahedron]", "Sb": "6 La at 3.22 to 3.26 Å [octahedron]", "Se": "6 La (2 at 3.19 and 4 at 3.21 Å) [SeLa₆ octahedron]"}, "lowest_mixture_of_other_formulas": [{"formula": "LaBi", "space_group": "Fm-3m", "share_of_atoms": 0.5, "formation_energy_eV_per_atom": -1.305, "structure_is_from": "the Materials Project"}, {"formula": "La3Sb2Se", "space_group": "Fddd", "share_of_atoms": 0.5, "formation_energy_eV_per_atom": -1.783, "structure_is_from": "Alexandria"}], "energy_above_that_mixture_meV_per_atom": 7}, "structure": {"cell": {"a": 20.048, "b": 4.602, "c": 9.21, "beta": 103.29}, "sites": [["La", "4i", 0.1633, 0, 0.5845], ["La", "4i", 0.1677, 0, 0.0812], ["La", "4i", 0.4998, 0, 0.2566], ["Bi", "2a", 0, 0, 0], ["Bi", "4i", 0.3329, 0, 0.6652], ["Sb", "4i", 0.3348, 0, 0.1688], ["Se", "2c", 0, 0, 0.5]], "relaxed_in": "r²SCAN+rVV10", "before_relaxation": {"source": "a calculated one from the Alexandria database", "space_group": "C2/m", "cell": {"a": 20.113, "b": 4.621, "c": 9.239, "beta": 103.25}, "sites": [["La", "4i", 0.1628, 0, 0.5845], ["La", "4i", 0.1679, 0, 0.0803], ["La", "4i", 0.4997, 0, 0.2575], ["Bi", "2a", 0, 0, 0], ["Bi", "4i", 0.3326, 0, 0.6655], ["Sb", "4i", 0.3348, 0, 0.169], ["Se", "2c", 0, 0, 0.5]]}}, "notes_on_the_results": {"notes": ["The formation energy is relative to double hcp La, rhombohedral Bi, rhombohedral Sb and trigonal Se.", "No lower state came from starting with parallel spins."], "on_the_method": {"known_error": "On compounds with a large volume per atom in our tests, it missed measured formation enthalpies by 0.06 eV per atom and volumes by 1.7% on average. Its competing phases and elements may have used any of our builds. Put on one zero, their energies agreed within 0.13 meV per atom in nine of ten, but about one magnetic run in fifty ended in another state."}}, "run_times": {"relaxation_and_ground_state": ["The learned potential PET-MAD, first guess at the structure, which DFT may not use (12 atoms): 16 s on 4 vCPUs (Intel Xeon).", "r²SCAN+rVV10 single point (12 atoms, 24 k-points, spin-polarised): 23 s on 4 vCPUs (AMD EPYC).", "r²SCAN+rVV10 single point, 4 runs (12 atoms): from 9 s (96 k-points, light settings) to 18 s (240 k-points) on 16 vCPUs (AMD EPYC), summing to 53 s.", "r²SCAN+rVV10 relaxation (12 atoms, 96 k-points, 5 steps): 19 s on 16 vCPUs (AMD EPYC).", "r²SCAN+rVV10 single point with band energies (12 atoms, 135 k-points, bands at 178 k-points): 26 s on 16 vCPUs (AMD EPYC).", "r²SCAN+rVV10 single point with density of states (12 atoms, 80 k-points, 640-point k-mesh for the density of states): 27 s on 16 vCPUs (AMD EPYC).", "r²SCAN+rVV10+SOC single point with density of states (12 atoms, 80 k-points, 640-point k-mesh for the density of states): 99 s on 16 vCPUs (AMD EPYC).", "Together these used 62 vCPU-minutes."]}}